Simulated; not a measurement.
{"formula": "Ni7Ga", "space_group": "P-6m2", "property": "relaxed structure and formation energy", "method": {"name": "r²SCAN", "program": "dft", "known_error": "On magnetic metals in our tests, it missed measured formation enthalpies by 0.08 eV per atom and volumes by 2% on average. Its competing phases and elements may have used any of our builds. Put on one zero, their energies agreed within 0.13 meV per atom in nine of ten, but about one magnetic run in fifty ended in another state."}, "notes": ["A learned potential took the relaxation's first steps, and DFT finished it. No distortion of lower symmetry was looked for, except any that an order of spins or orbitals brings, so the crystal may be unstable against one.", "The hull is built from a list of measured and predicted phases of these elements, in the same method. Most of those were relaxed by a learned potential and then loosely by DFT, which in a few left the potential's cell as it was.", "In our tests the cohesive energies of 22 transition metals missed by 0.4 eV per atom on average, and a compound carries its elements' errors in proportion.", "The states at the Fermi level are averaged over about 0.1 eV.", "A label such as Ni1 counts that element's sites, in the structure's order.", "The formation energy is relative to ferromagnetic fcc Ni and α-Ga.", "r²SCAN can give a metal moments that are too large, or that the real one lacks, and can choose the wrong order."], "caution": "Some of these results are doubtful; see the notes after them.", "structure": {"cell": {"a": 4.962, "c": 4.059}, "sites": [["Ni", "1a", 0, 0, 0], ["Ni", "3j", 0.5036, 0.4964, 0], ["Ni", "3k", 0.8344, 0.1656, 0.5], ["Ga", "1d", "1/3", "2/3", 0.5]], "relaxed_in": "r²SCAN", "before_relaxation": {"source": "a calculated one from the Alexandria database", "space_group": "P-6m2", "cell": {"a": 5.013, "c": 4.112}, "sites": [["Ni", "1a", 0, 0, 0], ["Ni", "3j", 0.5029, 0.4971, 0], ["Ni", "3k", 0.8342, 0.1658, 0.5], ["Ga", "1d", "1/3", "2/3", 0.5]]}}, "values": {"formation_energy_eV_per_atom": -0.094, "energy_above_hull_meV_per_atom": 45, "cohesive_energy_eV_per_atom": 4.52, "band_gap_eV": 0.0, "states_at_fermi_level_per_eV_per_atom": 1.33, "unenhanced_sommerfeld_coefficient_mJ_per_K2_per_mol_of_atoms": 3.13, "density_g_per_cm3": 9.22, "volume_Å3_per_atom": 10.82, "magnetic_order": "ferromagnetic", "kind_of_order_is_decided_in_this_method": true, "net_moment_μB_per_formula_unit": 4.06, "dimensions_of_bonding": 3, "is_polar": false, "nearest_neighbours_Å": {"Ni–Ni": 2.43, "Ni–Ga": 2.48}, "neighbours": {"Ni1": "12 Ni at 2.48 Å [anticuboctahedron]", "Ni2": "10 Ni (2 at 2.43, 6 at 2.48 and 2 at 2.53 Å) and 2 Ga at 2.50 Å [anticuboctahedron]", "Ni3": "10 Ni (2 at 2.46, 6 at 2.48 and 2 at 2.50 Å) and 2 Ga at 2.48 Å [anticuboctahedron]", "Ga": "12 Ni (6 at 2.48 and 6 at 2.50 Å) [anticuboctahedron]"}, "lowest_mixture_of_other_formulas": [{"formula": "Ni3Ga", "space_group": "Pm-3m", "share_of_atoms": 0.5, "formation_energy_eV_per_atom": -0.278, "structure_is_from": "the Materials Project"}, {"formula": "Ni", "share_of_atoms": 0.5}], "energy_above_that_mixture_meV_per_atom": 45}, "notes_on_the_results": {"notes": ["Another structure of this formula, one from Alexandria in space group Fm-3m, lies 29 meV per atom below the crystal. That structure has a formation energy of −0.122 eV per atom and 10.8 Å³ per atom, and is listed with 8 atoms in its primitive cell. On its own mesh of k-points, that structure's gap is zero in r²SCAN."]}, "run_times": {"relaxation_and_ground_state": ["The learned potential PET-OMat, first guess at the structure, which DFT may not use (8 atoms): 11 s on 4 vCPUs (AMD EPYC).", "r²SCAN single point, 12 runs (8 atoms): from 9 s (441 k-points, light settings) to 46 s (1,200 k-points, spin-polarised) on 4 vCPUs (AMD EPYC), summing to 4.6 min.", "r²SCAN single point, 5 runs (16 atoms, spin-polarised, light settings): from 11 s (245 k-points) to 42 s (240 k-points) on 16 vCPUs (AMD EPYC), summing to 1.8 min.", "r²SCAN relaxation, 7 runs (spin-polarised): from 13 s (8 atoms, 576 k-points, 5 steps) to 38 s (16 atoms, 600 k-points, 3 steps) on 16 vCPUs (AMD EPYC), summing to 3.3 min.", "r²SCAN single point with band energies (8 atoms, 1,200 k-points, bands at 209 k-points, spin-polarised): 32 s on 16 vCPUs (Intel Xeon).", "Together these used 1.8 vCPU-hours."]}}